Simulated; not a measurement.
{"formula": "BaTa2O3(AsO4)2", "space_group": "R-3m", "property": "band gap under pressure", "method": {"name": "r²SCAN, from cells of slightly less and more volume with the shape and atoms relaxed, at 0 K", "program": "dft", "known_error": "In our tests of r²SCAN on nine mostly stiff crystals without moments, the gap's dE/d ln V was on average 1.0 eV from the measured one and its dE/dP 7 meV per GPa, though a soft crystal's error per GPa can be many times that."}, "notes": ["The slopes leave out spin–orbit coupling, which can change them.", "The remaining notes are on the crystal's structure and ground state.", "In a wide-gap oxide of Ti, V, Nb, Ta, Mo or W, the gap in r²SCAN is typically 0 to 15% below the measured edge of absorption, by our tests."], "caution": "Some of these results are doubtful; see the notes after them.", "structure": {"cell": {"a": 5.456, "c": 28.942}, "sites": [["Ba", "3a", 0, 0, 0], ["Ta", "6c", 0, 0, 0.1305], ["As", "6c", 0, 0, 0.398], ["O", "6c", 0, 0, 0.341], ["O", "9d", 0.5, 0, 0.5], ["O", "18h", 0.1648, 0.8352, 0.0845]], "relaxed_in": "r²SCAN", "starting_structure": "a calculated one, made by putting other elements into a structure from the Materials Project or the Crystallography Open Database and relaxing it with the learned potential PET-OMat"}, "values": {"gap_slope_with_pressure_meV_per_GPa": null, "gap_slope_with_log_volume_eV": null, "least_direct_gap_slope_with_log_volume_eV": null, "hydrostatic_bulk_modulus_GPa": 76.3}, "ground_state": {"method": "r²SCAN", "program": "dft", "energy_above_hull_meV_per_atom": 13, "band_gap_eV": 3.32, "band_gap_with_spin_orbit_eV": 3.24, "magnetic_order": "none"}, "notes_on_the_results": {"notes": ["With 2% less and more volume (steps of 0.02 in ln V), and the shape and atoms relaxed, the pressure changes by +1.65 and −1.40 GPa, which is a bulk modulus of 76.3 GPa. Each 1% of volume changes a by 0.18% and c by 0.64%.", "The r²SCAN gap changes by +39 meV when squeezed and by −31 meV when stretched. Those make no single slope. The squeezed side alone gives a dE/d ln V of −1.94 eV and the stretched side −1.53, and neither counts as a result.", "The least direct gap changes by +39 meV when squeezed and by −30 meV when stretched. Those make no single slope. The squeezed side alone gives a dE/d ln V of −1.94 eV and the stretched side −1.48, and neither counts as a result.", "The remaining notes are on the crystal's structure and ground state.", "The crystal lies 13 meV per atom above another structure of this formula, one from our own calculations in space group R-3c."]}, "run_times": {"this_property": ["r²SCAN relaxation in a fixed cell, 5 runs (16 atoms, 196 k-points): from 9 s (3 steps) to 15 s (5 steps) on 16 vCPUs (AMD EPYC), summing to 58 s.", "r²SCAN single point with band energies, 3 runs (16 atoms, 49 k-points, bands at 30 k-points): 10 to 13 s each on 4 vCPUs (AMD EPYC), summing to 34 s.", "Together these used 18 vCPU-minutes."]}}